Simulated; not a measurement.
{"series": "Reductive elimination of H–X from TeHX, in the gas", "what_changes": "the ligand X", "about": "These values are gathered from the members' own records, and the series may have further members that aren't given here. A pair of members is compared in the methods that have both. The methods disagree on it if two put it in opposite orders, each by more than any stated margin, and it's otherwise too close to tell if one is within that margin. Signs are counted likewise. A percentage is null where the mean size is within the margin. Agreement between methods doesn't show that they're right.", "quantities": [{"quantity": "the reaction's enthalpy at 298 K, in kJ/mol", "methods_and_checks": ["Single points, in Gaussian bases, on PBE0-D3(BJ) structures, with shared vibrational and spin–orbit terms. CCSD(T) is in a triple-zeta basis, with MP2's correction to quadruple zeta. A member may never have been made. The check that follows covers only the members that are marked as within it. On 16 measured enthalpies of reductive elimination (of H2, CH4, SiH4 or a halogen, mostly from groups 13 and 14), ωB97M-V is off by a mean of 11 kJ/mol (3.7%), and passes the marks that were set beforehand."], "members": [{"member": "TeHMe (X = Me)", "note": "Te has a degenerate ground state, whose spin–orbit lowering (about 27 kJ/mol to first order) is treated only roughly, and may be missed in part or wholly. Every method shares that error.", "ωB97M-V": 53.3, "PBE0-D3(BJ)": 66.2, "r²SCAN-D4": 59.3, "ωB97M(2)": 61.5, "CCSD(T)": 58.3}, {"member": "TeHEt (X = Et)", "note": "Te has a degenerate ground state, whose spin–orbit lowering (about 27 kJ/mol to first order) is treated only roughly, and may be missed in part or wholly. Every method shares that error.", "ωB97M-V": 61.6, "PBE0-D3(BJ)": 75.0, "r²SCAN-D4": 69.2, "ωB97M(2)": 70.9, "CCSD(T)": 68.4}, {"member": "TeH(nPr) (X = nPr, propyl)", "note": "Te has a degenerate ground state, whose spin–orbit lowering (about 27 kJ/mol to first order) is treated only roughly, and may be missed in part or wholly. Every method shares that error.", "ωB97M-V": 62.8, "PBE0-D3(BJ)": 76.6, "r²SCAN-D4": 70.2, "ωB97M(2)": 72.2, "CCSD(T)": 70.1}, {"member": "TeH(iPr) (X = iPr, isopropyl)", "note": "Te has a degenerate ground state, whose spin–orbit lowering (about 27 kJ/mol to first order) is treated only roughly, and may be missed in part or wholly. Every method shares that error.", "ωB97M-V": 65.2, "PBE0-D3(BJ)": 78.7, "r²SCAN-D4": 73.5, "ωB97M(2)": 75.7, "CCSD(T)": 73.9}, {"member": "TeH(iBu) (X = iBu, isobutyl)", "note": "Te has a degenerate ground state, whose spin–orbit lowering (about 27 kJ/mol to first order) is treated only roughly, and may be missed in part or wholly. Every method shares that error.", "ωB97M-V": 62.8, "PBE0-D3(BJ)": 77.1, "r²SCAN-D4": 69.8, "ωB97M(2)": 72.3, "CCSD(T)": 70.4}, {"member": "TeH(tBu) (X = tBu, tert-butyl)", "note": "Te has a degenerate ground state, whose spin–orbit lowering (about 27 kJ/mol to first order) is treated only roughly, and may be missed in part or wholly. Every method shares that error.", "ωB97M-V": 66.5, "PBE0-D3(BJ)": 79.4, "r²SCAN-D4": 74.5, "ωB97M(2)": 78.0, "CCSD(T)": 76.5}, {"member": "TeH(CF3) (X = CF3, trifluoromethyl)", "note": "Te has a degenerate ground state, whose spin–orbit lowering (about 27 kJ/mol to first order) is treated only roughly, and may be missed in part or wholly. Every method shares that error.", "ωB97M-V": 42.2, "PBE0-D3(BJ)": 51.0, "r²SCAN-D4": 53.8, "ωB97M(2)": 47.2, "CCSD(T)": 40.3}, {"member": "TeH(vinyl) (X = vinyl, vinyl)", "note": "Te has a degenerate ground state, whose spin–orbit lowering (about 27 kJ/mol to first order) is treated only roughly, and may be missed in part or wholly. Every method shares that error.", "ωB97M-V": 63.4, "PBE0-D3(BJ)": 79.5, "r²SCAN-D4": 75.9, "ωB97M(2)": 73.1, "CCSD(T)": 69.3}, {"member": "TeHPh (X = Ph)", "note": "Te has a degenerate ground state, whose spin–orbit lowering (about 27 kJ/mol to first order) is treated only roughly, and may be missed in part or wholly. Every method shares that error.", "ωB97M-V": 61.2, "PBE0-D3(BJ)": 75.0, "r²SCAN-D4": 69.1, "ωB97M(2)": 73.6, "CCSD(T)": 70.0}, {"member": "TeH(SiH3) (X = SiH3, silyl)", "note": "Te has a degenerate ground state, whose spin–orbit lowering (about 27 kJ/mol to first order) is treated only roughly, and may be missed in part or wholly. Every method shares that error.", "ωB97M-V": 146.7, "PBE0-D3(BJ)": 166.3, "r²SCAN-D4": 158.5, "ωB97M(2)": 155.6, "CCSD(T)": 150.5}, {"member": "TeH(SiMe3) (X = SiMe3, trimethylsilyl)", "note": "Te has a degenerate ground state, whose spin–orbit lowering (about 27 kJ/mol to first order) is treated only roughly, and may be missed in part or wholly. Every method shares that error.", "ωB97M-V": 160.8, "PBE0-D3(BJ)": 179.7, "r²SCAN-D4": 171.1, "ωB97M(2)": 170.8, "CCSD(T)": 165.9}, {"member": "TeHF (X = F)", "note": "Te has a degenerate ground state, whose spin–orbit lowering (about 27 kJ/mol to first order) is treated only roughly, and may be missed in part or wholly. Every method shares that error. Its own record has more doubts.", "ωB97M-V": 42.0, "PBE0-D3(BJ)": 45.0, "r²SCAN-D4": 50.0, "ωB97M(2)": 45.9, "CCSD(T)": 32.5}, {"member": "TeHCl (X = Cl)", "note": "Te has a degenerate ground state, whose spin–orbit lowering (about 27 kJ/mol to first order) is treated only roughly, and may be missed in part or wholly. Every method shares that error. Its own record has more doubts.", "ωB97M-V": 85.9, "PBE0-D3(BJ)": 97.6, "r²SCAN-D4": 93.6, "ωB97M(2)": 90.0, "CCSD(T)": 83.4}, {"member": "TeHBr (X = Br)", "note": "Te has a degenerate ground state, whose spin–orbit lowering (about 27 kJ/mol to first order) is treated only roughly, and may be missed in part or wholly. Every method shares that error.", "ωB97M-V": 108.4, "PBE0-D3(BJ)": 122.9, "r²SCAN-D4": 117.3, "ωB97M(2)": 115.7, "CCSD(T)": 107.8}, {"member": "TeHI (X = I)", "note": "Te has a degenerate ground state, whose spin–orbit lowering (about 27 kJ/mol to first order) is treated only roughly, and may be missed in part or wholly. Every method shares that error. Its own record has more doubts.", "ωB97M-V": 130.6, "PBE0-D3(BJ)": 147.5, "r²SCAN-D4": 140.7, "ωB97M(2)": 139.7, "CCSD(T)": 132.5}, {"member": "TeH(NCO) (X = NCO, isocyanato)", "note": "Te has a degenerate ground state, whose spin–orbit lowering (about 27 kJ/mol to first order) is treated only roughly, and may be missed in part or wholly. Every method shares that error.", "ωB97M-V": 43.9, "PBE0-D3(BJ)": 53.9, "r²SCAN-D4": 49.8, "ωB97M(2)": 53.2, "CCSD(T)": 46.9}, {"member": "TeH(NHMe) (X = NHMe, methylamido)", "note": "Te has a degenerate ground state, whose spin–orbit lowering (about 27 kJ/mol to first order) is treated only roughly, and may be missed in part or wholly. Every method shares that error.", "ωB97M-V": 45.5, "PBE0-D3(BJ)": 56.3, "r²SCAN-D4": 54.0, "ωB97M(2)": 55.0, "CCSD(T)": 50.1}, {"member": "TeH(NHtBu) (X = NHtBu, tert-butylamido)", "note": "Te has a degenerate ground state, whose spin–orbit lowering (about 27 kJ/mol to first order) is treated only roughly, and may be missed in part or wholly. Every method shares that error.", "ωB97M-V": 44.4, "PBE0-D3(BJ)": 56.3, "r²SCAN-D4": 52.3, "ωB97M(2)": 54.9, "CCSD(T)": 50.8}, {"member": "TeH(NMe2) (X = NMe2, dimethylamido)", "note": "Te has a degenerate ground state, whose spin–orbit lowering (about 27 kJ/mol to first order) is treated only roughly, and may be missed in part or wholly. Every method shares that error.", "ωB97M-V": 47.9, "PBE0-D3(BJ)": 58.1, "r²SCAN-D4": 55.9, "ωB97M(2)": 59.3, "CCSD(T)": 55.0}, {"member": "TeH(NEtMe) (X = NEtMe, ethylmethylamido)", "note": "Te has a degenerate ground state, whose spin–orbit lowering (about 27 kJ/mol to first order) is treated only roughly, and may be missed in part or wholly. Every method shares that error.", "ωB97M-V": 46.1, "PBE0-D3(BJ)": 57.0, "r²SCAN-D4": 53.9, "ωB97M(2)": 57.7, "CCSD(T)": 53.9}, {"member": "TeH(NEt2) (X = NEt2, diethylamido)", "note": "Te has a degenerate ground state, whose spin–orbit lowering (about 27 kJ/mol to first order) is treated only roughly, and may be missed in part or wholly. Every method shares that error.", "ωB97M-V": 43.4, "PBE0-D3(BJ)": 54.6, "r²SCAN-D4": 50.5, "ωB97M(2)": 54.8, "CCSD(T)": 51.3}, {"member": "TeH(NiPr2) (X = NiPr2, diisopropylamido)", "note": "Te has a degenerate ground state, whose spin–orbit lowering (about 27 kJ/mol to first order) is treated only roughly, and may be missed in part or wholly. Every method shares that error.", "ωB97M-V": 38.6, "PBE0-D3(BJ)": 51.2, "r²SCAN-D4": 44.2, "ωB97M(2)": 49.7, "CCSD(T)": 45.6}, {"member": "TeH(hmds) (X = hmds, bis(trimethylsilyl)amido)", "note": "Te has a degenerate ground state, whose spin–orbit lowering (about 27 kJ/mol to first order) is treated only roughly, and may be missed in part or wholly. Every method shares that error.", "ωB97M-V": 41.3, "PBE0-D3(BJ)": 53.1, "r²SCAN-D4": 44.9, "ωB97M(2)": 52.6, "CCSD(T)": 48.7}, {"member": "TeH(OH) (X = OH, hydroxo)", "note": "Te has a degenerate ground state, whose spin–orbit lowering (about 27 kJ/mol to first order) is treated only roughly, and may be missed in part or wholly. Every method shares that error.", "ωB97M-V": 28.5, "PBE0-D3(BJ)": 36.0, "r²SCAN-D4": 38.3, "ωB97M(2)": 36.0, "CCSD(T)": 27.3}, {"member": "TeH(OMe) (X = OMe, methoxo)", "note": "Te has a degenerate ground state, whose spin–orbit lowering (about 27 kJ/mol to first order) is treated only roughly, and may be missed in part or wholly. Every method shares that error.", "ωB97M-V": 37.0, "PBE0-D3(BJ)": 44.5, "r²SCAN-D4": 47.3, "ωB97M(2)": 46.7, "CCSD(T)": 39.2}, {"member": "TeH(OEt) (X = OEt, ethoxo)", "note": "Te has a degenerate ground state, whose spin–orbit lowering (about 27 kJ/mol to first order) is treated only roughly, and may be missed in part or wholly. Every method shares that error.", "ωB97M-V": 38.8, "PBE0-D3(BJ)": 46.6, "r²SCAN-D4": 49.4, "ωB97M(2)": 49.4, "CCSD(T)": 42.2}, {"member": "TeH(OtBu) (X = OtBu, tert-butoxo)", "note": "Te has a degenerate ground state, whose spin–orbit lowering (about 27 kJ/mol to first order) is treated only roughly, and may be missed in part or wholly. Every method shares that error.", "ωB97M-V": 36.3, "PBE0-D3(BJ)": 45.3, "r²SCAN-D4": 46.8, "ωB97M(2)": 47.2, "CCSD(T)": 40.9}, {"member": "TeH(OSiMe3) (X = OSiMe3, trimethylsiloxo)", "note": "Te has a degenerate ground state, whose spin–orbit lowering (about 27 kJ/mol to first order) is treated only roughly, and may be missed in part or wholly. Every method shares that error.", "ωB97M-V": 38.9, "PBE0-D3(BJ)": 46.9, "r²SCAN-D4": 46.3, "ωB97M(2)": 48.3, "CCSD(T)": 41.3}, {"member": "TeH(SH) (X = SH, sulfanyl)", "note": "Te has a degenerate ground state, whose spin–orbit lowering (about 27 kJ/mol to first order) is treated only roughly, and may be missed in part or wholly. Every method shares that error.", "ωB97M-V": 101.4, "PBE0-D3(BJ)": 118.0, "r²SCAN-D4": 112.6, "ωB97M(2)": 108.3, "CCSD(T)": 102.9}, {"member": "TeH(SMe) (X = SMe, methanethiolato)", "note": "Te has a degenerate ground state, whose spin–orbit lowering (about 27 kJ/mol to first order) is treated only roughly, and may be missed in part or wholly. Every method shares that error.", "ωB97M-V": 111.2, "PBE0-D3(BJ)": 128.9, "r²SCAN-D4": 124.6, "ωB97M(2)": 119.5, "CCSD(T)": 114.7}], "agreement": {"margin": 4.0, "all methods": {"on_each_member's_sign": {"agree": 30, "disagree": 0}, "on_each_pair's_order": {"agree": 344, "disagree": 8, "too_close_to_tell": 83}}, "PBE0-D3(BJ) against ωB97M-V": {"on_each_member's_sign": {"agree": 30, "disagree": 0}, "on_each_pair's_order": {"agree": 360, "disagree": 0, "too_close_to_tell": 75}, "mean_difference": 12.3, "mean_absolute_difference_as_percent_of_the_mean_size": 18.8, "mean_absolute_difference_in_changes_between_members_as_percent_of_their_mean_size": 12.0}, "r²SCAN-D4 against ωB97M-V": {"on_each_member's_sign": {"agree": 30, "disagree": 0}, "on_each_pair's_order": {"agree": 352, "disagree": 0, "too_close_to_tell": 83}, "mean_difference": 8.69, "mean_absolute_difference_as_percent_of_the_mean_size": 13.3, "mean_absolute_difference_in_changes_between_members_as_percent_of_their_mean_size": 7.0}, "ωB97M(2) against ωB97M-V": {"on_each_member's_sign": {"agree": 30, "disagree": 0}, "on_each_pair's_order": {"agree": 358, "disagree": 0, "too_close_to_tell": 77}, "mean_difference": 9.27, "mean_absolute_difference_as_percent_of_the_mean_size": 14.2, "mean_absolute_difference_in_changes_between_members_as_percent_of_their_mean_size": 6.5}, "CCSD(T) against ωB97M-V": {"on_each_member's_sign": {"agree": 30, "disagree": 0}, "on_each_pair's_order": {"agree": 359, "disagree": 2, "too_close_to_tell": 74}, "mean_difference": 4.13, "mean_absolute_difference_as_percent_of_the_mean_size": 7.9, "mean_absolute_difference_in_changes_between_members_as_percent_of_their_mean_size": 12.7}}}, {"quantity": "the saddle point's enthalpy over the separate reactants at 298 K, in kJ/mol", "methods_and_checks": ["Single points, in Gaussian bases, on PBE0-D3(BJ) structures, with shared vibrational and spin–orbit terms. CCSD(T) is in a triple-zeta basis, with MP2's correction to quadruple zeta. A member may never have been made. The check that follows covers only the members that are marked as within it. A check on 9 measured activation energies (of β-hydride elimination from alkyls of B, Al and Ga, and of the decay of SiH4, Si2H6 and GeH4) missed its marks, as only 5 gave a saddle in PBE0. With ωB97M-V added for such saddles, 9 of the same cases give one, and ωB97M-V is off by a mean of 10 kJ/mol (6.3%), and most on Si2H6, whose saddle lies under its products. Its changes between like molecules are 83% off, and too few are clear for a verdict."], "members": [{"member": "TeHMe (X = Me)", "note": "The saddle is a singlet, and leads to products of that spin or to their complex. Reaching the triplet product needs a change of spin, and a saddle in that spin may lie lower. Te has a degenerate ground state, whose spin–orbit lowering (about 27 kJ/mol to first order) is treated only roughly, and may be missed in part or wholly. Every method shares that error.", "ωB97M-V": 167.2, "PBE0-D3(BJ)": 163.4, "r²SCAN-D4": 162.0, "ωB97M(2)": 168.1, "CCSD(T)": 167.7}, {"member": "TeHEt (X = Et)", "note": "The saddle is a singlet, and leads to products of that spin or to their complex. Reaching the triplet product needs a change of spin, and a saddle in that spin may lie lower. Te has a degenerate ground state, whose spin–orbit lowering (about 27 kJ/mol to first order) is treated only roughly, and may be missed in part or wholly. Every method shares that error.", "ωB97M-V": 160.6, "PBE0-D3(BJ)": 156.6, "r²SCAN-D4": 154.3, "ωB97M(2)": 161.1, "CCSD(T)": 161.0}, {"member": "TeH(nPr) (X = nPr, propyl)", "note": "The saddle is a singlet, and leads to products of that spin or to their complex. Reaching the triplet product needs a change of spin, and a saddle in that spin may lie lower. Te has a degenerate ground state, whose spin–orbit lowering (about 27 kJ/mol to first order) is treated only roughly, and may be missed in part or wholly. Every method shares that error.", "ωB97M-V": 159.9, "PBE0-D3(BJ)": 155.4, "r²SCAN-D4": 153.2, "ωB97M(2)": 160.4, "CCSD(T)": 160.4}, {"member": "TeH(iPr) (X = iPr, isopropyl)", "note": "The saddle is a singlet, and leads to products of that spin or to their complex. Reaching the triplet product needs a change of spin, and a saddle in that spin may lie lower. Te has a degenerate ground state, whose spin–orbit lowering (about 27 kJ/mol to first order) is treated only roughly, and may be missed in part or wholly. Every method shares that error.", "ωB97M-V": 156.5, "PBE0-D3(BJ)": 151.6, "r²SCAN-D4": 148.0, "ωB97M(2)": 156.0, "CCSD(T)": 155.5}, {"member": "TeH(iBu) (X = iBu, isobutyl)", "note": "The saddle is a singlet, and leads to products of that spin or to their complex. Reaching the triplet product needs a change of spin, and a saddle in that spin may lie lower. Te has a degenerate ground state, whose spin–orbit lowering (about 27 kJ/mol to first order) is treated only roughly, and may be missed in part or wholly. Every method shares that error.", "ωB97M-V": 160.0, "PBE0-D3(BJ)": 155.7, "r²SCAN-D4": 152.9, "ωB97M(2)": 160.3, "CCSD(T)": 160.2}, {"member": "TeH(tBu) (X = tBu, tert-butyl)", "note": "The saddle is a singlet, and leads to products of that spin or to their complex. Reaching the triplet product needs a change of spin, and a saddle in that spin may lie lower. Te has a degenerate ground state, whose spin–orbit lowering (about 27 kJ/mol to first order) is treated only roughly, and may be missed in part or wholly. Every method shares that error.", "ωB97M-V": 161.8, "PBE0-D3(BJ)": 156.1, "r²SCAN-D4": 152.2, "ωB97M(2)": 160.9, "CCSD(T)": 160.2}, {"member": "TeH(CF3) (X = CF3, trifluoromethyl)", "note": "The saddle is a singlet, and leads to products of that spin or to their complex. Reaching the triplet product needs a change of spin, and a saddle in that spin may lie lower. Te has a degenerate ground state, whose spin–orbit lowering (about 27 kJ/mol to first order) is treated only roughly, and may be missed in part or wholly. Every method shares that error.", "ωB97M-V": 204.6, "PBE0-D3(BJ)": 201.2, "r²SCAN-D4": 199.0, "ωB97M(2)": 205.2, "CCSD(T)": 203.7}, {"member": "TeH(vinyl) (X = vinyl, vinyl)", "note": "The saddle is a singlet, and leads to products of that spin or to their complex. Reaching the triplet product needs a change of spin, and a saddle in that spin may lie lower. Te has a degenerate ground state, whose spin–orbit lowering (about 27 kJ/mol to first order) is treated only roughly, and may be missed in part or wholly. Every method shares that error.", "ωB97M-V": 134.5, "PBE0-D3(BJ)": 122.0, "r²SCAN-D4": 116.7, "ωB97M(2)": 132.7, "CCSD(T)": 128.8}, {"member": "TeHPh (X = Ph)", "note": "The saddle is a singlet, and leads to products of that spin or to their complex. Reaching the triplet product needs a change of spin, and a saddle in that spin may lie lower. Te has a degenerate ground state, whose spin–orbit lowering (about 27 kJ/mol to first order) is treated only roughly, and may be missed in part or wholly. Every method shares that error.", "ωB97M-V": 136.2, "PBE0-D3(BJ)": 123.5, "r²SCAN-D4": 116.5, "ωB97M(2)": 134.1, "CCSD(T)": 131.5}, {"member": "TeHF (X = F)", "note": "The saddle is a singlet, and leads to products of that spin or to their complex. Reaching the triplet product needs a change of spin, and a saddle in that spin may lie lower. Te has a degenerate ground state, whose spin–orbit lowering (about 27 kJ/mol to first order) is treated only roughly, and may be missed in part or wholly. Every method shares that error. In ωB97M-V, the saddle is a mixture of spins (⟨S²⟩ is 0.27, against 0.00 for a pure singlet), and its energy isn't corrected for that.", "ωB97M-V": 186.3, "PBE0-D3(BJ)": 178.1, "r²SCAN-D4": 167.3, "ωB97M(2)": 189.4, "CCSD(T)": 183.9}, {"member": "TeHCl (X = Cl)", "note": "The saddle is a singlet, and leads to products of that spin or to their complex. Reaching the triplet product needs a change of spin, and a saddle in that spin may lie lower. Te has a degenerate ground state, whose spin–orbit lowering (about 27 kJ/mol to first order) is treated only roughly, and may be missed in part or wholly. Every method shares that error. In ωB97M-V, the saddle is a mixture of spins (⟨S²⟩ is 0.16, against 0.00 for a pure singlet), and its energy isn't corrected for that.", "ωB97M-V": 163.1, "PBE0-D3(BJ)": 154.9, "r²SCAN-D4": 146.7, "ωB97M(2)": 166.1, "CCSD(T)": 159.6}, {"member": "TeHI (X = I)", "note": "The saddle is a singlet, and leads to products of that spin or to their complex. Reaching the triplet product needs a change of spin, and a saddle in that spin may lie lower. Te has a degenerate ground state, whose spin–orbit lowering (about 27 kJ/mol to first order) is treated only roughly, and may be missed in part or wholly. Every method shares that error. In ωB97M-V, the saddle is a mixture of spins (⟨S²⟩ is 0.83, against 0.00 for a pure singlet), and its energy isn't corrected for that.", "ωB97M-V": 157.1, "PBE0-D3(BJ)": 160.4, "r²SCAN-D4": 152.8, "ωB97M(2)": 171.0}, {"member": "TeH(NCO) (X = NCO, isocyanato)", "note": "The saddle is a singlet, and leads to products of that spin or to their complex. Reaching the triplet product needs a change of spin, and a saddle in that spin may lie lower. Te has a degenerate ground state, whose spin–orbit lowering (about 27 kJ/mol to first order) is treated only roughly, and may be missed in part or wholly. Every method shares that error.", "ωB97M-V": 170.0, "PBE0-D3(BJ)": 161.2, "r²SCAN-D4": 155.9, "ωB97M(2)": 169.5, "CCSD(T)": 166.8}, {"member": "TeH(NHMe) (X = NHMe, methylamido)", "note": "The saddle is a singlet, and leads to products of that spin or to their complex. Reaching the triplet product needs a change of spin, and a saddle in that spin may lie lower. Te has a degenerate ground state, whose spin–orbit lowering (about 27 kJ/mol to first order) is treated only roughly, and may be missed in part or wholly. Every method shares that error.", "ωB97M-V": 150.1, "PBE0-D3(BJ)": 139.7, "r²SCAN-D4": 133.6, "ωB97M(2)": 146.3, "CCSD(T)": 141.9}, {"member": "TeH(NHtBu) (X = NHtBu, tert-butylamido)", "note": "The saddle is a singlet, and leads to products of that spin or to their complex. Reaching the triplet product needs a change of spin, and a saddle in that spin may lie lower. Te has a degenerate ground state, whose spin–orbit lowering (about 27 kJ/mol to first order) is treated only roughly, and may be missed in part or wholly. Every method shares that error.", "ωB97M-V": 146.8, "PBE0-D3(BJ)": 135.8, "r²SCAN-D4": 128.9, "ωB97M(2)": 141.6, "CCSD(T)": 137.4}, {"member": "TeH(NMe2) (X = NMe2, dimethylamido)", "note": "The saddle is a singlet, and leads to products of that spin or to their complex. Reaching the triplet product needs a change of spin, and a saddle in that spin may lie lower. Te has a degenerate ground state, whose spin–orbit lowering (about 27 kJ/mol to first order) is treated only roughly, and may be missed in part or wholly. Every method shares that error.", "ωB97M-V": 140.9, "PBE0-D3(BJ)": 129.9, "r²SCAN-D4": 123.3, "ωB97M(2)": 136.0, "CCSD(T)": 131.6}, {"member": "TeH(NEtMe) (X = NEtMe, ethylmethylamido)", "note": "The saddle is a singlet, and leads to products of that spin or to their complex. Reaching the triplet product needs a change of spin, and a saddle in that spin may lie lower. Te has a degenerate ground state, whose spin–orbit lowering (about 27 kJ/mol to first order) is treated only roughly, and may be missed in part or wholly. Every method shares that error.", "ωB97M-V": 138.7, "PBE0-D3(BJ)": 127.7, "r²SCAN-D4": 120.6, "ωB97M(2)": 133.7, "CCSD(T)": 129.2}, {"member": "TeH(NEt2) (X = NEt2, diethylamido)", "note": "The saddle is a singlet, and leads to products of that spin or to their complex. Reaching the triplet product needs a change of spin, and a saddle in that spin may lie lower. Te has a degenerate ground state, whose spin–orbit lowering (about 27 kJ/mol to first order) is treated only roughly, and may be missed in part or wholly. Every method shares that error.", "ωB97M-V": 137.5, "PBE0-D3(BJ)": 126.4, "r²SCAN-D4": 118.8, "ωB97M(2)": 131.7, "CCSD(T)": 127.3}, {"member": "TeH(NiPr2) (X = NiPr2, diisopropylamido)", "note": "The saddle is a singlet, and leads to products of that spin or to their complex. Reaching the triplet product needs a change of spin, and a saddle in that spin may lie lower. Te has a degenerate ground state, whose spin–orbit lowering (about 27 kJ/mol to first order) is treated only roughly, and may be missed in part or wholly. Every method shares that error.", "ωB97M-V": 138.6, "PBE0-D3(BJ)": 127.2, "r²SCAN-D4": 119.1, "ωB97M(2)": 131.7, "CCSD(T)": 127.1}, {"member": "TeH(hmds) (X = hmds, bis(trimethylsilyl)amido)", "note": "The saddle is a singlet, and leads to products of that spin or to their complex. Reaching the triplet product needs a change of spin, and a saddle in that spin may lie lower. Te has a degenerate ground state, whose spin–orbit lowering (about 27 kJ/mol to first order) is treated only roughly, and may be missed in part or wholly. Every method shares that error.", "ωB97M-V": 146.2, "PBE0-D3(BJ)": 135.5, "r²SCAN-D4": 128.5, "ωB97M(2)": 139.5, "CCSD(T)": 135.0}, {"member": "TeH(OH) (X = OH, hydroxo)", "note": "The saddle is a singlet, and leads to products of that spin or to their complex. Reaching the triplet product needs a change of spin, and a saddle in that spin may lie lower. Te has a degenerate ground state, whose spin–orbit lowering (about 27 kJ/mol to first order) is treated only roughly, and may be missed in part or wholly. Every method shares that error.", "ωB97M-V": 172.5, "PBE0-D3(BJ)": 165.1, "r²SCAN-D4": 158.7, "ωB97M(2)": 169.5, "CCSD(T)": 165.4}, {"member": "TeH(OMe) (X = OMe, methoxo)", "note": "The saddle is a singlet, and leads to products of that spin or to their complex. Reaching the triplet product needs a change of spin, and a saddle in that spin may lie lower. Te has a degenerate ground state, whose spin–orbit lowering (about 27 kJ/mol to first order) is treated only roughly, and may be missed in part or wholly. Every method shares that error.", "ωB97M-V": 163.1, "PBE0-D3(BJ)": 155.2, "r²SCAN-D4": 147.9, "ωB97M(2)": 158.6, "CCSD(T)": 154.7}, {"member": "TeH(OEt) (X = OEt, ethoxo)", "note": "The saddle is a singlet, and leads to products of that spin or to their complex. Reaching the triplet product needs a change of spin, and a saddle in that spin may lie lower. Te has a degenerate ground state, whose spin–orbit lowering (about 27 kJ/mol to first order) is treated only roughly, and may be missed in part or wholly. Every method shares that error.", "ωB97M-V": 160.9, "PBE0-D3(BJ)": 151.9, "r²SCAN-D4": 144.8, "ωB97M(2)": 156.5, "CCSD(T)": 152.5}, {"member": "TeH(OtBu) (X = OtBu, tert-butoxo)", "note": "The saddle is a singlet, and leads to products of that spin or to their complex. Reaching the triplet product needs a change of spin, and a saddle in that spin may lie lower. Te has a degenerate ground state, whose spin–orbit lowering (about 27 kJ/mol to first order) is treated only roughly, and may be missed in part or wholly. Every method shares that error.", "ωB97M-V": 162.5, "PBE0-D3(BJ)": 153.8, "r²SCAN-D4": 146.1, "ωB97M(2)": 156.8, "CCSD(T)": 153.6}, {"member": "TeH(OSiMe3) (X = OSiMe3, trimethylsiloxo)", "note": "The saddle is a singlet, and leads to products of that spin or to their complex. Reaching the triplet product needs a change of spin, and a saddle in that spin may lie lower. Te has a degenerate ground state, whose spin–orbit lowering (about 27 kJ/mol to first order) is treated only roughly, and may be missed in part or wholly. Every method shares that error.", "ωB97M-V": 170.9, "PBE0-D3(BJ)": 163.0, "r²SCAN-D4": 157.3, "ωB97M(2)": 166.8, "CCSD(T)": 163.9}, {"member": "TeH(SH) (X = SH, sulfanyl)", "note": "The saddle is a singlet, and leads to products of that spin or to their complex. Reaching the triplet product needs a change of spin, and a saddle in that spin may lie lower. Te has a degenerate ground state, whose spin–orbit lowering (about 27 kJ/mol to first order) is treated only roughly, and may be missed in part or wholly. Every method shares that error.", "ωB97M-V": 141.1, "PBE0-D3(BJ)": 130.9, "r²SCAN-D4": 126.9, "ωB97M(2)": 139.5, "CCSD(T)": 136.3}, {"member": "TeH(SMe) (X = SMe, methanethiolato)", "note": "The saddle is a singlet, and leads to products of that spin or to their complex. Reaching the triplet product needs a change of spin, and a saddle in that spin may lie lower. Te has a degenerate ground state, whose spin–orbit lowering (about 27 kJ/mol to first order) is treated only roughly, and may be missed in part or wholly. Every method shares that error.", "ωB97M-V": 129.8, "PBE0-D3(BJ)": 117.3, "r²SCAN-D4": 111.8, "ωB97M(2)": 126.6, "CCSD(T)": 121.9}], "agreement": {"margin": 4.0, "all methods": {"on_each_member's_sign": {"agree": 27, "disagree": 0}, "on_each_pair's_order": {"agree": 260, "disagree": 9, "too_close_to_tell": 82}}, "PBE0-D3(BJ) against ωB97M-V": {"on_each_member's_sign": {"agree": 27, "disagree": 0}, "on_each_pair's_order": {"agree": 281, "disagree": 4, "too_close_to_tell": 66}, "mean_difference": -8.07, "mean_absolute_difference_as_percent_of_the_mean_size": 5.3, "mean_absolute_difference_in_changes_between_members_as_percent_of_their_mean_size": 21.5}, "r²SCAN-D4 against ωB97M-V": {"on_each_member's_sign": {"agree": 27, "disagree": 0}, "on_each_pair's_order": {"agree": 274, "disagree": 3, "too_close_to_tell": 74}, "mean_difference": -13.8, "mean_absolute_difference_as_percent_of_the_mean_size": 8.9, "mean_absolute_difference_in_changes_between_members_as_percent_of_their_mean_size": 30.1}, "ωB97M(2) against ωB97M-V": {"on_each_member's_sign": {"agree": 27, "disagree": 0}, "on_each_pair's_order": {"agree": 270, "disagree": 5, "too_close_to_tell": 76}, "mean_difference": -1.77, "mean_absolute_difference_as_percent_of_the_mean_size": 2.2, "mean_absolute_difference_in_changes_between_members_as_percent_of_their_mean_size": 23.0}, "CCSD(T) against ωB97M-V": {"on_each_member's_sign": {"agree": 26, "disagree": 0}, "on_each_pair's_order": {"agree": 256, "disagree": 0, "too_close_to_tell": 69}, "mean_difference": -5.51, "mean_absolute_difference_as_percent_of_the_mean_size": 3.6, "mean_absolute_difference_in_changes_between_members_as_percent_of_their_mean_size": 24.1}}}]}